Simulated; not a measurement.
{"reaction": "Nb(OEt)5 + H2 → NbH(OEt)4 + EtOH", "what": "Exchange of OEt in pentaethoxoniobium with H2, in the gas", "ligands": {"OEt": "ethoxo"}, "about": "Each species is calculated as one uncharged molecule in vacuum, in its lowest form found, whatever its form in a real solid, liquid or vapour. Molecules are chosen to fill series, and some have never been made.", "series": ["Exchange of X in NbX5 with H2, in the gas", "Exchange of OEt in Nb(OEt)5 with a co-reactant, in the gas"], "method": {"program": "The DFT code, in Gaussian basis sets, with all electrons and scalar relativity (X2C).", "structures": "Shapes, conformers and spins were searched with the learned potential OrbMol-v2. The lowest few of each spin were then relaxed in PBE0-D3(BJ), which also gave the harmonic vibrations. That used x2c-TZVPPall on C and H, and the energies' basis on other atoms.", "energies": "Single points on those structures, each with a search for lower electronic states, in x2c-TZVPPall (quadruple zeta from K on) with added diffuse functions, and with no counterpoise correction. Open shells are unrestricted, and so is a singlet where that lowers it. Each species has the spin that is lowest in ωB97M-V, which is the main method. ωB97M(2) is a double hybrid.", "CCSD(T)": "On restricted Hartree–Fock orbitals, in x2c-TZVPPall, plus MP2's change on going to x2c-QZVPPall with added diffuse functions. Hf to Hg instead have cc-pwCVTZ-PP and cc-pwCVQZ-PP, with core potentials. The valence is correlated, with any shells just under it, and the rest is frozen. It isn't extrapolated to a complete basis.", "thermal_terms": "An ideal gas at 1 bar, of rigid rotors with PBE0-D3(BJ)'s unscaled harmonic vibrations. The entropy of modes under about 100 cm⁻¹ is damped by Grimme's formula. Only one conformer counts, so entropies and free energies of floppy molecules are rough. All the methods share these terms, and the spin–orbit shift.", "charges_and_bond_orders": "Intrinsic charges and spin populations come from the DFT code's own form of intrinsic atomic orbitals, and bond orders are Wiberg–Mayer indices in similar orbitals.", "spin_orbit_coupling": "Its shift is that of self-consistent two-component PBE0, in a triple-zeta basis with spin–orbit core potentials on heavy atoms. A light degenerate radical has its first-order lowering instead, and a free F, Cl or Br atom has its hydride's shift plus that lowering (an atom's from the DFT code's built-in PBE atom)."}, "check_against_measurements": "This reaction counts as unchecked, as the check had too few cases like it. On 30 measured exchange enthalpies (nearly all the mean, per ligand, of replacing all of a centre's halides, methyls or hydrides with HF or water), ωB97M-V is off by a mean of 5 kJ/mol (11%), and passes the marks that were set beforehand.", "check_of_the_search": "Of 139 random reactions that were searched again, with 2.5 times the effort and other random starts, 0 of 263 species and 2 of 32 saddles came out over 4 kJ/mol lower. The largest fall in a barrier was 41 kJ/mol (13%). The reaction enthalpies moved by a mean of 0.1 kJ/mol (0.04%). That leaves out 1 whose repeat hadn't ended.", "products_less_reactants": {"enthalpy_at_298_K_kJ_per_mol": {"ωB97M-V": 111.9, "PBE0-D3(BJ)": 106.6, "r²SCAN-D4": 123.1, "ωB97M(2)": 117.8, "CCSD(T)": 117.8}, "agreement": "The 5 values agree on its sign. They span 17 kJ/mol, or 15% of ωB97M-V's.", "its_parts_kJ_per_mol": {"ωB97M-V electronic energy": 99.3, "spin–orbit shift": -0.1, "PBE0-D3(BJ) zero-point energy": 19.3, "heating to 298 K": -6.6}, "PBE0-D3(BJ)_entropy_at_298_K_J_per_mol_K": 60, "ωB97M-V_Gibbs_energy_at_1_bar_kJ_per_mol": {"298 K": 94, "500 K": 81, "700 K": 68}, "D3(BJ)_dispersion's_part_of_PBE0's_value_kJ_per_mol": 13.8}, "barrier": {"path": "One step, in the reactant's spin, in which one molecule of the co-reactant binds to the centre, and passes a hydrogen to the leaving ligand's donor atom. No other mechanism was searched, and one may be faster.", "search": "It's the lowest found in 48 tries with the learned potential OrbMol-v2, refined in PBE0-D3(BJ). Only the potential's own saddle, which lies close by, was followed downhill to both sides.", "check_against_measurements": "This kind of step is unchecked, as the check had no such case. A check on 9 measured activation energies (of β-hydride elimination from alkyls of B, Al and Ga, and of the decay of SiH4, Si2H6 and GeH4) missed its marks, as only 5 gave a saddle in PBE0. With ωB97M-V added for such saddles, 9 of the same cases give one, and ωB97M-V is off by a mean of 10 kJ/mol (6.3%), and most on Si2H6, whose saddle lies under its products. Its changes between like molecules are 83% off, and too few are clear for a verdict.", "notes": ["In enthalpy the saddle lies below the separate products, so parting those takes more than this barrier."], "from_the_separate_reactants_to_the_saddle_without_tunnelling": {"enthalpy_at_298_K_kJ_per_mol": {"ωB97M-V": 110.1, "PBE0-D3(BJ)": 99.2, "r²SCAN-D4": 100.6, "ωB97M(2)": 110.4, "CCSD(T)": 110.1}, "agreement": "The 5 values agree on its sign. They span 11 kJ/mol, or 10% of ωB97M-V's.", "its_parts_kJ_per_mol": {"ωB97M-V electronic energy": 105.6, "spin–orbit shift": 0.0, "PBE0-D3(BJ) zero-point energy": 12.6, "heating to 298 K": -8.2}, "PBE0-D3(BJ)_entropy_at_298_K_J_per_mol_K": -128, "ωB97M-V_Gibbs_energy_at_1_bar_kJ_per_mol": {"298 K": 148, "500 K": 175, "700 K": 203}, "D3(BJ)_dispersion's_part_of_PBE0's_value_kJ_per_mol": -9.5}, "saddle_in_PBE0-D3(BJ)": {"imaginary_wavenumber_cm⁻¹": 1114, "breaking": [{"bond": "H–H", "length_Å": 1.002, "order": 0.46}, {"bond": "Nb–O", "length_Å": 2.192, "order": 0.39}], "forming": [{"bond": "O–H", "length_Å": 1.257, "order": 0.35}, {"bond": "Nb–H", "length_Å": 2.047, "order": 0.27}], "moving_hydrogen's_intrinsic_charge_e": 0.22, "centre's_intrinsic_charge_e": 1.71, "atoms_Å": "Nb 0.000 0.000 0.000; C -3.962 -0.193 0.105; C -2.875 -0.796 -0.756; O -1.669 -0.877 -0.049; H -4.904 -0.155 -0.446; H -4.112 -0.787 1.007; H -3.694 0.822 0.402; H -3.156 -1.806 -1.074; H -2.721 -0.189 -1.656; C 0.363 -3.711 1.011; C 1.422 -2.631 0.994; O 0.844 -1.360 0.990; H -0.265 -3.643 0.122; H -0.276 -3.607 1.889; H 0.831 -4.698 1.034; H 2.061 -2.743 0.110; H 2.066 -2.710 1.878; C -1.574 3.247 1.171; C -0.171 2.731 1.395; O -0.128 1.329 1.323; H -1.925 2.968 0.176; H -2.259 2.833 1.912; H -1.595 4.336 1.252; H 0.196 3.026 2.384; H 0.514 3.150 0.650; C 3.298 1.156 1.321; C 3.203 0.381 0.027; O 1.993 0.641 -0.650; H 3.196 2.227 1.135; H 2.512 0.851 2.014; H 4.266 0.982 1.797; H 4.028 0.662 -0.638; H 3.304 -0.692 0.231; C 0.476 2.918 -2.664; C -0.107 1.525 -2.750; O -0.486 1.064 -1.487; H 0.752 3.276 -3.658; H -0.250 3.613 -2.238; H 1.366 2.908 -2.034; H 0.626 0.833 -3.180; H -0.988 1.517 -3.401; H 0.883 -1.054 -1.516; H 1.564 -0.355 -1.285"}}, "rates": {"method": "Transition-state theory for this one path, with no tunnelling or recrossing, for a free precursor molecule in 100 Pa of the co-reactant. It's capped where the step or its reverse would outrun the collisions of hard spheres 5 Å across. It's the forward rate alone, in the high-pressure limit, so a small molecule at a reactor's pressure can be far slower, and a surface far faster. The rates aren't checked against measurements, and an error of 10 kJ/mol changes one 8-fold at 300 °C. The methods share their entropies, whose error can be tenfold too, and isn't in the spread.", "200 °C": {"log10_of_the_rate_per_s": {"ωB97M-V": -8.9, "PBE0-D3(BJ)": -7.7, "r²SCAN-D4": -7.9, "ωB97M(2)": -9.0, "CCSD(T)": -8.9}, "spread_across_methods_in_powers_of_ten": 1.2, "in_ωB97M-V": {"set_by": "the saddle", "ΔH_kJ_per_mol": 107, "log10_of_the_prefactor_of_exp(−ΔH/RT)_per_s": 2.9}}, "300 °C": {"log10_of_the_rate_per_s": {"ωB97M-V": -6.8, "PBE0-D3(BJ)": -5.8, "r²SCAN-D4": -5.9, "ωB97M(2)": -6.8, "CCSD(T)": -6.8}, "spread_across_methods_in_powers_of_ten": 1.0, "in_ωB97M-V": {"set_by": "the saddle", "ΔH_kJ_per_mol": 106, "log10_of_the_prefactor_of_exp(−ΔH/RT)_per_s": 2.9}}, "400 °C": {"log10_of_the_rate_per_s": {"ωB97M-V": -5.3, "PBE0-D3(BJ)": -4.4, "r²SCAN-D4": -4.5, "ωB97M(2)": -5.3, "CCSD(T)": -5.3}, "spread_across_methods_in_powers_of_ten": 0.9, "in_ωB97M-V": {"set_by": "the saddle", "ΔH_kJ_per_mol": 105, "log10_of_the_prefactor_of_exp(−ΔH/RT)_per_s": 2.9}}}, "species": [{"species": "Nb(OEt)5", "name": "pentaethoxoniobium", "formula": "C10H25NbO5", "spin": "singlet", "starts_relaxed": {"by the learned potential": 56, "by DFT, until clearly higher": 2}, "in_PBE0-D3(BJ)": {"bonds_to_the_centre": [{"ligand": "OEt", "count": 3, "distances_Å": {"Nb–O": 1.913}, "bond_order": 0.89, "relaxed_force_constant_N_per_m": 302, "ligand's_intrinsic_charge_e": -0.38}, {"ligand": "OEt", "count": 2, "distances_Å": {"Nb–O": 1.888}, "bond_order": 0.94, "relaxed_force_constant_N_per_m": 356, "ligand's_intrinsic_charge_e": -0.35}], "angles_degrees": {"O–Nb–O": [85, 86, 89, 90, 93, 97, 119, 122, 171]}, "centre's_charge_e": {"intrinsic": 1.8, "Bader": 2.86}, "dipole_moment_D": 1.21, "highest_filled_level_eV": -7.56, "orbital_gap_eV": 6.63, "zero_point_energy_kJ_per_mol": 923.7, "entropy_at_298_K_J_per_mol_K": 681, "strongest_harmonic_infrared_bands_[cm⁻¹,km/mol]": [[596, 420], [1103, 307], [1138, 629], [1165, 757], [3126, 208]], "atoms_Å": "Nb 0.000 0.000 0.000; C -3.704 -0.780 -0.136; C -2.577 -1.250 -1.029; O -1.363 -1.303 -0.326; H -4.650 -0.770 -0.682; H -3.811 -1.440 0.727; H -3.509 0.230 0.230; H -2.788 -2.256 -1.406; H -2.476 -0.586 -1.895; C 1.273 -3.388 2.100; C 0.250 -2.276 2.166; O 0.613 -1.214 1.343; H 2.256 -3.027 2.408; H 1.351 -3.773 1.081; H 0.986 -4.212 2.757; H 0.151 -1.919 3.199; H -0.734 -2.645 1.847; C -1.316 0.999 3.433; C -0.020 1.344 2.736; O -0.182 1.348 1.343; H -2.100 1.707 3.158; H -1.647 -0.003 3.152; H -1.190 1.027 4.518; H 0.763 0.630 3.016; H 0.318 2.342 3.036; C 3.726 0.108 0.165; C 2.865 -0.723 -0.758; O 1.612 -0.120 -0.974; H 3.869 1.110 -0.241; H 3.258 0.192 1.147; H 4.706 -0.358 0.292; H 3.346 -0.840 -1.734; H 2.715 -1.723 -0.335; C -1.218 3.308 -2.276; C -1.732 2.304 -1.270; O -0.868 1.216 -1.168; H -1.902 4.156 -2.349; H -0.237 3.679 -1.976; H -1.125 2.852 -3.263; H -2.729 1.952 -1.565; H -1.825 2.767 -0.279"}}, {"species": "H2", "name": "hydrogen", "formula": "H2", "smiles": "[H][H]", "spin": "singlet"}, {"species": "NbH(OEt)4", "name": "tetraethoxohydridoniobium", "formula": "C8H21NbO4", "spin": "singlet", "starts_relaxed": {"by the learned potential": 48, "by DFT, until clearly higher": 2}, "in_PBE0-D3(BJ)": {"bonds_to_the_centre": [{"ligand": "H", "count": 1, "distances_Å": {"Nb–H": 1.773}, "bond_order": 0.8, "relaxed_force_constant_N_per_m": 170, "ligand's_intrinsic_charge_e": -0.28}, {"ligand": "OEt", "count": 3, "distances_Å": {"Nb–O": 1.89}, "bond_order": 0.93, "relaxed_force_constant_N_per_m": 348, "ligand's_intrinsic_charge_e": -0.35}, {"ligand": "OEt", "count": 1, "distances_Å": {"Nb–O": 1.88}, "bond_order": 1.01, "relaxed_force_constant_N_per_m": 383, "ligand's_intrinsic_charge_e": -0.29}], "angles_degrees": {"H–Nb–O": [78, 79, 118, 119], "O–Nb–O": [93, 94, 97, 98, 124, 157]}, "centre's_charge_e": {"intrinsic": 1.6, "Bader": 2.66}, "dipole_moment_D": 1.78, "highest_filled_level_eV": -7.2, "orbital_gap_eV": 6.45, "zero_point_energy_kJ_per_mol": 758.9, "entropy_at_298_K_J_per_mol_K": 601, "strongest_harmonic_infrared_bands_[cm⁻¹,km/mol]": [[582, 278], [1136, 324], [1151, 258], [1162, 638], [1747, 285]], "atoms_Å": "Nb 0.000 0.000 0.000; H 1.465 0.202 -0.979; C 1.689 -0.231 3.657; C 0.358 0.147 3.049; O 0.183 -0.497 1.814; H 1.755 -1.311 3.794; H 2.507 0.084 3.007; H 1.816 0.251 4.629; H -0.462 -0.152 3.712; H 0.294 1.233 2.909; C -3.233 1.596 0.616; C -2.517 1.541 -0.715; O -1.653 0.433 -0.803; H -3.921 2.444 0.642; H -2.518 1.716 1.433; H -3.805 0.682 0.786; H -1.938 2.458 -0.868; H -3.239 1.459 -1.533; C 2.621 2.610 1.014; C 1.419 2.792 0.115; O 0.450 1.810 0.349; H 2.332 2.666 2.065; H 3.082 1.638 0.831; H 3.365 3.386 0.820; H 0.959 3.772 0.286; H 1.726 2.748 -0.935; C 2.142 -3.107 -0.456; C 1.062 -2.593 -1.382; O 0.190 -1.728 -0.716; H 2.745 -2.279 -0.080; H 2.800 -3.801 -0.984; H 1.702 -3.625 0.397; H 0.471 -3.424 -1.781; H 1.509 -2.065 -2.232"}}, {"species": "EtOH", "name": "ethanol", "formula": "C2H6O", "smiles": "CCO", "spin": "singlet"}], "run_times": ["search over shapes, conformers and spins, with the learned potential OrbMol-v2, 4 runs (2 to 41 atoms): 10 to 831 s each on 4 vCPUs (AMD EPYC).", "PBE0-D3(BJ) relaxations and vibrations, in the DFT code, 2 runs (34 to 41 atoms): 439 to 675 s each on 16 vCPUs (AMD EPYC).", "single points in four functionals, with PBE0's charges and bond orders, in the DFT code, 3 runs (34 to 43 atoms): 164 to 357 s each on 16 vCPUs (AMD EPYC).", "PBE0-D3(BJ) relaxations and vibrations, in the DFT code, 2 runs (2 to 9 atoms): 3 to 13 s each on 4 vCPUs (AMD EPYC).", "single points in four functionals, with PBE0's charges and bond orders, in the DFT code, 2 runs (2 to 9 atoms): 10 to 28 s each on 4 vCPUs (AMD EPYC).", "PBE0 single points without and with spin–orbit coupling, in the DFT code, 3 runs (34 to 43 atoms): 22 to 30 s each on 16 vCPUs (AMD EPYC).", "CCSD(T) in a triple-zeta basis, and MP2 in a quadruple-zeta one, in the DFT code, 3 runs (34 to 43 atoms): 69 to 207 s each on one H200.", "PBE0 single points without and with spin–orbit coupling, in the DFT code, 2 runs (2 to 9 atoms): 3 to 4 s each on 4 vCPUs (AMD EPYC).", "CCSD(T) in a triple-zeta basis, and MP2 in a quadruple-zeta one, in the DFT code (2 atoms): 3 s on 4 vCPUs (AMD EPYC).", "CCSD(T) in a triple-zeta basis, and MP2 in a quadruple-zeta one, in the DFT code (9 atoms): 7 s on 8 vCPUs (AMD EPYC).", "search for the saddle point, with the learned potential OrbMol-v2 (43 atoms): 2,472 s on 4 vCPUs (AMD EPYC).", "PBE0-D3(BJ) saddle search and vibrations, in the DFT code (43 atoms): 422 s on 16 vCPUs (AMD EPYC)."]}